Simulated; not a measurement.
{"formula": "LaNbSn", "space_group": "P4/nmm", "property": "a calculation that gave no result", "of": {"calculation": "magnetocrystalline anisotropy", "settings": {"functional": "r2SCAN", "self-consistent": false}}, "method": {"name": "magnetocrystalline anisotropy, for the crystal as relaxed in r²SCAN", "program": "dft"}, "notes": ["The remaining notes are on the crystal's structure and ground state.", "r²SCAN can give a metal moments that are too large, or that the real one lacks, and can choose the wrong order."], "structure": {"origin_choice": 2, "cell": {"a": 4.28, "c": 8.769}, "sites": [["La", "2c", 0.25, 0.25, 0.3538], ["Nb", "2a", 0.75, 0.25, 0], ["Sn", "2c", 0.25, 0.25, 0.7729]], "relaxed_in": "r²SCAN", "starting_structure": "a calculated one from the Alexandria database"}, "ground_state": {"method": "r²SCAN", "program": "dft", "energy_above_hull_meV_per_atom": 145, "magnetic_order": "ferromagnetic"}, "notes_on_the_results": {"notes": ["The anisotropy is not settled, since the spins' response to spin–orbit coupling could not be solved."]}, "run_times": {"this_calculation": ["r²SCAN single point with force-theorem magnetic anisotropy, stopped by an error (6 atoms, 216 k-points, spin-polarised): 22 s on 16 vCPUs (Intel Xeon)."]}}